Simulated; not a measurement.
{"formula": "KTlCl4", "space_group": "I4_1/a", "property": "infrared spectrum", "method": {"name": "r²SCAN+rVV10, from the harmonic vibrations at Γ and the Born charges, with the response to a field in r²SCAN", "program": "dft", "known_error": "In our tests of r²SCAN on 200 measured infrared and Raman lines of 41 crystals, half of the frequencies were within 1.6% and nine in ten within 7%, soft ones worst, but no intensity was compared with a measurement."}, "notes": ["By symmetry, the optical modes are 3Ag + 5Bg + 5Eg, seen in Raman spectra alone; 4Au + 4Eu, seen in infrared spectra alone; and 3Bu, seen in neither.", "Only a few kinds of bond are examined in naming a mode's motion, so it may also stretch others.", "The lines are at their harmonic, transverse frequencies. Stability away from Γ wasn't calculated. Intensities are areas, averaged over directions and for a mole of the formula as it's written. A relative one has the largest as 100, and is null where symmetry forbids the line. Brackets give the direction of the field that is absorbed. Only the main shares of the kinetic energy are given.", "The values leave out spin–orbit coupling.", "The remaining notes are on the crystal's structure and ground state.", "The gap of a halide in r²SCAN+rVV10 is typically 25 to 35% too narrow, by our tests."], "caution": "The crystal's structure or ground state is in some doubt; see the notes after the results.", "values": {"infrared_active_lines": 8, "strongest_line_cm-1": 275, "its_intensity_km_per_mol": 263, "total_intensity_km_per_mol": 685, "highest_polar_longitudinal_frequency_cm-1": 300, "lines": [{"frequency_cm-1": 34, "symmetry": "Bg", "relative_intensity": null, "raman_active": true, "kinetic_energy": "Tl 79%, Cl 16%", "motion": "shifts TlCl₄ groups"}, {"frequency_cm-1": 44, "symmetry": "Eg", "relative_intensity": null, "raman_active": true, "kinetic_energy": "Tl 72%, Cl 20%", "motion": "shifts TlCl₄ groups"}, {"frequency_cm-1": 45, "symmetry": "Eu (⊥ c)", "relative_intensity": 23, "raman_active": false, "kinetic_energy": "Cl 89%"}, {"frequency_cm-1": 51, "symmetry": "Au (∥ c)", "relative_intensity": 11, "raman_active": false, "kinetic_energy": "Cl 67%, Tl 28%", "motion": "bends TlCl₄ groups"}, {"frequency_cm-1": 70, "symmetry": "Bu", "relative_intensity": null, "raman_active": false, "kinetic_energy": "Cl 100%", "motion": "turns TlCl₄ groups"}, {"frequency_cm-1": 76, "symmetry": "Ag", "relative_intensity": null, "raman_active": true, "kinetic_energy": "Cl 100%", "motion": "turns TlCl₄ groups"}, {"frequency_cm-1": 78, "symmetry": "Eg", "relative_intensity": null, "raman_active": true, "kinetic_energy": "Cl 59%, K 31%", "motion": "turns TlCl₄ groups"}, {"frequency_cm-1": 86, "symmetry": "Au (∥ c)", "relative_intensity": 2, "raman_active": false, "kinetic_energy": "Cl 49%, K 44%"}, {"frequency_cm-1": 89, "symmetry": "Eu (⊥ c)", "relative_intensity": 1, "raman_active": false, "kinetic_energy": "Cl 48%, K 29%, Tl 23%"}, {"frequency_cm-1": 94, "symmetry": "Bg", "relative_intensity": null, "raman_active": true, "kinetic_energy": "Cl 84%, K 16%", "motion": "bends TlCl₄ groups"}, {"frequency_cm-1": 103, "symmetry": "Ag", "relative_intensity": null, "raman_active": true, "kinetic_energy": "Cl 100%", "motion": "bends TlCl₄ groups"}, {"frequency_cm-1": 110, "symmetry": "Eg", "relative_intensity": null, "raman_active": true, "kinetic_energy": "Cl 78%, K 21%", "motion": "bends TlCl₄ groups"}, {"frequency_cm-1": 120, "symmetry": "Bg", "relative_intensity": null, "raman_active": true, "kinetic_energy": "Cl 58%, K 40%"}, {"frequency_cm-1": 138, "symmetry": "Eu (⊥ c)", "relative_intensity": 47, "raman_active": false, "kinetic_energy": "K 57%, Cl 43%"}, {"frequency_cm-1": 138, "symmetry": "Bu", "relative_intensity": null, "raman_active": false, "kinetic_energy": "Cl 100%", "motion": "bends TlCl₄ groups"}, {"frequency_cm-1": 143, "symmetry": "Bg", "relative_intensity": null, "raman_active": true, "kinetic_energy": "Cl 56%, K 38%", "motion": "bends TlCl₄ groups"}, {"frequency_cm-1": 146, "symmetry": "Eg", "relative_intensity": null, "raman_active": true, "kinetic_energy": "Cl 58%, K 40%"}, {"frequency_cm-1": 153, "symmetry": "Au (∥ c)", "relative_intensity": 34, "raman_active": false, "kinetic_energy": "Cl 58%, K 41%"}, {"frequency_cm-1": 265, "symmetry": "Au (∥ c)", "relative_intensity": 42, "raman_active": false, "kinetic_energy": "Cl 90%", "motion": "stretches Tl–Cl antisymmetrically"}, {"frequency_cm-1": 275, "symmetry": "Eu (⊥ c)", "relative_intensity": 100, "raman_active": false, "kinetic_energy": "Cl 84%, Tl 16%", "motion": "stretches Tl–Cl antisymmetrically"}, {"frequency_cm-1": 275, "symmetry": "Bg", "relative_intensity": null, "raman_active": true, "kinetic_energy": "Cl 86%", "motion": "stretches Tl–Cl antisymmetrically"}, {"frequency_cm-1": 279, "symmetry": "Ag", "relative_intensity": null, "raman_active": true, "kinetic_energy": "Cl 100%", "motion": "stretches Tl–Cl symmetrically"}, {"frequency_cm-1": 282, "symmetry": "Eg", "relative_intensity": null, "raman_active": true, "kinetic_energy": "Cl 86%", "motion": "stretches Tl–Cl antisymmetrically"}, {"frequency_cm-1": 285, "symmetry": "Bu", "relative_intensity": null, "raman_active": false, "kinetic_energy": "Cl 100%", "motion": "stretches Tl–Cl symmetrically"}]}, "structure": {"origin_choice": 2, "cell": {"a": 6.888, "c": 14.901}, "sites": [["K", "4a", 0, 0.25, 0.125], ["Tl", "4b", 0, 0.25, 0.625], ["Cl", "16f", 0.1733, 0.0037, 0.7138]], "relaxed_in": "r²SCAN+rVV10", "starting_structure": "a measured one from the Crystallography Open Database"}, "ground_state": {"method": "r²SCAN+rVV10", "program": "dft", "energy_above_hull_meV_per_atom": 0, "magnetic_order": "none"}, "notes_on_the_results": {"notes": ["The Born charges, as means over directions and each element's atoms, are 1.30 for K, 2.91 for Tl and −1.05 for Cl. A line's dipole needn't follow from the mean Born charges, since their principal values run from −1.71 to −0.68 for Cl.", "The remaining notes are on the crystal's structure and ground state.", "Only estimates put some other structures of this formula higher, so one may still be lower. They rest on stored DFT results in the DFT code's r²SCAN, shifted by a fit to the scale of the DFT code's r²SCAN+rVV10. Only the shift depends on structures that a learned potential relaxed."]}, "run_times": {"this_property": ["r²SCAN+rVV10 finite-difference Γ-point phonons with their ground state (12 atoms, 4×4×4 k-mesh): 54 s on 16 vCPUs (AMD EPYC).", "r²SCAN DFPT permittivity and Born charges with their ground state (12 atoms, 4×4×4 k-mesh, further k-points of its own for the field's response): 13 s on 16 vCPUs (Intel Xeon).", "Together these used 18 vCPU-minutes."]}}